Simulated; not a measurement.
{"formula": "BaGeS2", "space_group": "P2_1/c", "property": "Bader charges", "method": {"name": "r²SCAN+rVV10, with Bader's analysis of the density", "program": "our DFT code", "known_error": "In our tests on over 100 crystals, our DFT code's and VASP's mean charges of an element differed by 0.01 e in the median, and by about 0.3 e at most, in perchlorates, where our DFT code's match a calculation with all the electrons."}, "notes": ["Sites are numbered by element in the order of the structure's list, and are given only where an element's atoms differ by 0.05 e or more.", "A Bader charge is not an oxidation state: in a salt it's usually smaller, and in an alloy it also counts how the atoms share the space.", "Our own script averages the atoms' charges, and gives any maximum of the density on a bond between two like atoms of a non-metal or metalloid to those atoms.", "The remaining notes are on the crystal's structure and ground state.", "The gap in r²SCAN+rVV10 is typically 20 to 30% too narrow, by our tests."], "structure": {"cell": {"a": 5.904, "b": 11.855, "c": 6.196, "beta": 98.94}, "sites": [["Ba", "4e", 0.0835, 0.1156, 0.2594], ["Ge", "4e", 0.4335, 0.6381, 0.6931], ["S", "4e", 0.172, 0.124, 0.7716], ["S", "4e", 0.3894, 0.6706, 0.0699]], "relaxed_in": "r²SCAN+rVV10", "starting_structure": "a calculated one from the Open Quantum Materials Database"}, "values": {"mean_charges_e": {"Ba": 1.48, "Ge": 0.74, "S": -1.11}, "charges_of_unlike_sites_e": {"S1": -1.19, "S2": -1.04}, "mean_basin_volumes_Å3": {"Ba": 26.5, "Ge": 21.9, "S": 29.4}}, "ground_state": {"method": "r²SCAN+rVV10", "program": "our DFT code", "energy_above_hull_meV_per_atom": 101, "magnetic_order": "none"}, "run_times": {"this_property": ["Our DFT code, r²SCAN+rVV10 single point with Bader charges (16 atoms, 84 k-points): 17 s on 16 vCPUs (AMD EPYC)."]}}